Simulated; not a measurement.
{"formula": "FeAlGe", "space_group": "P4_2/mmc", "property": "magnetic moments under pressure", "method": {"name": "r²SCAN, from cells of slightly less and more volume with the shape and atoms relaxed, at 0 K", "program": "dft", "known_error": "In our tests of r²SCAN on three strongly magnetic metals, the net moment's fall with pressure was within 12% of the measured one in two of them, but three times too small in YFe₂, and in 29 crystals whose d ln m/d ln V was 1 or more, another meta-GGA found no magnetic order in half, and typically differed by a factor of two in the rest."}, "notes": ["The remaining notes are on the crystal's structure and ground state.", "r²SCAN puts the magnetic metals Cr, Fe and Co too low in energy beside many of their compounds, so one that has been made can seem unstable, most of all where that element is among its competing phases.", "r²SCAN can give a metal moments that are too large, or that the real one lacks, and can choose the wrong order."], "caution": "The crystal's structure or ground state is in some doubt; see the notes after the results.", "structure": {"cell": {"a": 4.088, "c": 5.42}, "sites": [["Fe", "2e", 0, 0, 0.25], ["Al", "2c", 0, 0.5, 0], ["Ge", "2d", 0, 0.5, 0.5]], "relaxed_in": "r²SCAN", "starting_structure": "a calculated one from the Alexandria database"}, "values": {"log_moment_slope_with_log_volume": 2.25, "hydrostatic_bulk_modulus_GPa": 103}, "ground_state": {"method": "r²SCAN", "program": "dft", "energy_above_hull_meV_per_atom": 130, "magnetic_order": "antiferromagnetic"}, "notes_on_the_results": {"notes": ["With 2% less and more volume (steps of 0.02 in ln V), and the shape and atoms relaxed, in the same magnetic order, the pressure changes by +2.16 and −1.96 GPa, which is a bulk modulus of 103 GPa. Each 1% of volume changes a by 0.38% and c by 0.25%.", "The integral of the spin density's size, which is 0.78 μB per atom, changes by −4.59% when squeezed and by +4.43% when stretched, so d ln m/d ln V is 2.25.", "The remaining notes are on the crystal's structure and ground state.", "Another structure of this formula, one built by analogy with a form of MnAlGe, in space group P4/nmm, lies 66 meV per atom below the crystal."]}, "run_times": {"this_property": ["r²SCAN relaxation in a fixed cell, 5 runs (12 atoms, 490 k-points, spin-polarised, 1 step): 12 to 21 s each on 16 vCPUs, summing to 87 s."]}}